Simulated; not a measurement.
{"title": "Diffusion of Ge through ordered TiTaN₂, by N vacancies", "series": ["Ge in conducting nitrides, on a non-metal's site", "Guests in ordered TiTaN₂, on the N site"], "method": "Plane-wave PAW DFT in our DFT code, in a neutral periodic cell of the ideal crystal, of fixed size, at 0 K, with no zero-point energy or spin–orbit coupling. The learned potential PET-OMat-S 1.0 proposed starting structures, and gives none of the values. r²SCAN relaxed them with quicker settings: a 2×2×2 k-mesh, a smearing of 0.2 eV, coarser grids, larger cores for a host's late metals, and plane waves that fade out around 390 eV. r²SCAN's energies are single points at those structures, on a 6×6×6 mesh (interpolated from a coarser one) with that cutoff at 510 eV and a search for lower electronic and magnetic states, and are extrapolated from a smearing of 0.1 eV to none. PBEsol, RPBE and optB86b-vdW gave single points on the coarse mesh, with spin only where r²SCAN has moments and with those structures stretched to each one's own lattice, and take r²SCAN's correction for the mesh. Tantalum has 13 valence electrons.", "search": "The potential found 24 forms and tried 176 paths between them. r²SCAN then made 29 relaxations, screened the saddles that could matter by single points, and made 38 climbing-image elastic bands, from bent starts. No saddle's vibrations were calculated. The search allows one vacancy, within 5.5 Å of the guest, and at most one host atom on a wrong site, so it leaves out clusters of vacancies. This is diffusion through the perfect lattice, while in a real film grain boundaries are often much faster.", "definitions": "The migration barrier is the highest saddle of the lowest path found on which the guest can travel without end, over the defect's lowest form. The pair has to travel as a whole, so the vacancy must also get round the guest, or leave it and come back. A binding energy is positive where the two attract. The activation energies are the highest saddle over the lone guest on its site, with and without the cost of making the vacancy, and hold at low temperature while few guests are paired. But where a vacancy costs less than the binding energy, most guests on these sites are paired in equilibrium, so the one with equilibrium vacancies counts from the pair, and equals the migration barrier. Clusters aren't allowed for. A guest that prefers another sort of site has to pay that difference too. A removed host atom joins its own pure element (hexagonal close-packed Ti; body-centred cubic Ta; N₂ gas), so energies for different sites aren't for one equilibrium. A relaxation volume is by how much the defect would swell the crystal at a fixed shape (which the bulk modulus also assumes), and directions are on the conventional cell's three axes.", "known_errors": "Against measurements, the main method's activation energies with equilibrium vacancies, taken at a pure element's chemical potential or midway between the two and not at these records' narrower limits, were 51% off on average (2.25 eV, and at worst 101% too high, for Mo in MoSi₂) for 10 cases in TiC, ZrC, NbC, NiAl, MoSi₂, TiSi₂, CoSi₂ and TiN, and 9 were too high. That misses our mark for the values. The other functionals erred alike. The cell's size and the search's limits explain a part. The rest, which wasn't tested, is probably that real samples are off stoichiometry, and diffuse by clusters of defects or along boundaries. So diffusion in a real film may be many decades faster. The barrier wasn't checked apart from the other terms. In tests, a final mesh 1.6 times as dense moved 9 barriers by 0.01 eV on average (0.4% of their size, and 0.03 eV at most), and 21 vacancies' formation energies by 0.03 eV on average (1.4% of their size, and 0.13 eV at most). Cells of twice the size moved 14 barriers by 0.09 eV on average (3.0% of their size, and 0.39 eV at most), and 12 vacancies' formation energies by 0.07 eV on average (2.3% of their size, and 0.29 eV at most). VASP in our DFT code's place moved 7 barriers by 0.01 eV on average (0.3% of their size, and 0.02 eV at most), and 4 vacancies' formation energies by 0.01 eV on average (0.3% of their size, and 0.02 eV at most). The search can miss a lower path or form. Of 53 routes that a test searched again, twice as hard and with other potentials, 4 ended with a saddle or a resting form over 0.1 eV lower, and 2 with one that much higher, by up to 23% of the barrier. Binding energies are less sure in proportion. The denser mesh moved 7 of them by 0.03 eV on average (9% of their size, and 0.06 eV at most), and the larger cells moved 10 by 0.04 eV (10%, and 0.14 eV at most).", "host": {"name": "ordered TiTaN₂", "structure": "rock salt with its two metals in the γ-LiFeO₂ order, as a model of the random alloy", "space_group": "I4_1/amd (141)", "r²SCAN lattice constants, Å": [4.319, 4.319, 8.647], "r²SCAN bulk modulus, GPa": 322, "supercell": "128 sites, at least 12.22 Å from their images", "formation energy, eV per atom": {"r²SCAN": -1.5, "PBEsol": -1.53, "RPBE": -1.12, "optB86b-vdW": -1.53}, "r²SCAN mean Bader charges, e": {"Ti": 1.74, "Ta": 2.06, "N": -1.9}}, "values": {"migration barrier, eV": {"r²SCAN": 2.66, "PBEsol": 2.81, "RPBE": 2.53, "optB86b-vdW": 2.8}, "vacancy's formation energy, eV": {"against pure N": {"r²SCAN": 1.84, "PBEsol": 2.62, "RPBE": 1.51, "optB86b-vdW": 2.46}}, "activation energy with equilibrium vacancies, eV": {"against pure N": {"r²SCAN": 4.2, "PBEsol": 4.71, "RPBE": 3.58, "optB86b-vdW": 4.65}}, "binding energy of the lowest pair, eV": {"r²SCAN": 0.29, "PBEsol": 0.72, "RPBE": 0.46, "optB86b-vdW": 0.61}, "activation energy at a fixed concentration of vacancies, eV": {"r²SCAN": 2.36, "PBEsol": 2.09, "RPBE": 2.07, "optB86b-vdW": 2.19}, "r²SCAN binding energy of a pair 5.29 Å apart, partly with the quicker settings, eV": -0.04, "the path's highest hop that moves the guest": {"in which": "the guest moves 2.89 Å", "its top over the lowest pair, eV": {"r²SCAN": 2.66, "PBEsol": 3.0, "RPBE": 2.59, "optB86b-vdW": 2.89}}, "directions": "That barrier is for travel within the (0 0 1) plane or any equivalent. A vacancy that goes further than 5.5 Å from the guest wasn't tried, and might open more directions at that barrier.", "migration barrier in all three dimensions (an upper bound), eV": {"r²SCAN": 2.86, "PBEsol": 2.81, "RPBE": 2.53, "optB86b-vdW": 2.8}, "agreement": "r²SCAN, PBEsol, RPBE and optB86b-vdW put the migration barrier from 2.53 to 2.81 eV, a spread of 11% of r²SCAN's value."}, "rates": {"about": "Each is log₁₀ of a rate in s⁻¹, as ν exp(−E/kT) with that functional's energy. ν is 4.1 THz, the frequency in a sine-shaped well of the limiting hop's r²SCAN height, length and mass. That leaves out the entropy and the number of equivalent hops, which can add two or more decades, and an error of 0.1 eV is 0.75 decades at 400 °C.", "one pair's passages over the highest saddle": {"100 °C": {"r²SCAN": -23.3, "PBEsol": -25.3, "RPBE": -21.6, "optB86b-vdW": -25.2}, "400 °C": {"r²SCAN": -7.3, "PBEsol": -8.4, "RPBE": -6.3, "optB86b-vdW": -8.4}, "800 °C": {"r²SCAN": 0.1, "PBEsol": -0.6, "RPBE": 0.7, "optB86b-vdW": -0.5}}}, "the lowest form, in r²SCAN": {"form": "The guest is on a site of N, 0.16 Å from its centre. Empty site: N (4.2 Å from the guest).", "guest's nearest atoms' distances, Å": {"Ti": [2.34, 2.37, 2.37], "Ta": [2.41, 2.42, 2.43], "N": [2.94, 2.96, 2.97, 3.03]}, "guest's Bader charge, e": -1.25, "guest's Bader volume, Å³": 16.5, "guest's moment, μB": 0.0, "relaxation volume, Å³": 12.2, "atoms around the guest (x y z from it, Å)": "Ti -0.23 -0.18 2.32; Ti -0.20 2.35 -0.20; Ti -0.14 -2.37 -0.12; Ta 2.41 -0.06 -0.09; Ta -2.41 -0.09 -0.14; Ta -0.16 -0.10 -2.42; N 2.03 -0.04 2.12; N -0.13 2.11 2.07; N 2.04 2.16 -0.11; N -0.08 -2.25 2.03; N 2.06 -2.24 -0.09; N 2.05 -0.05 -2.29; N -0.14 2.11 -2.28; N -2.33 2.09 -0.07; N -2.35 -0.06 2.09; N -0.15 -2.28 -2.20; N -2.33 -2.21 -0.11; N -2.33 -0.01 -2.28"}, "the highest saddle, in r²SCAN": {"on a hop in which": "the guest moves 2.89 Å", "guest's nearest atoms' distances, Å": {"Ti": [2.22, 2.53, 2.67], "Ta": [2.34, 2.53, 2.64], "N": [2.59, 2.84]}, "guest's Bader charge, e": -1.11, "guest's Bader volume, Å³": 16.7, "guest's moment, μB": 0.0, "relaxation volume, Å³": 17.1, "atoms around the guest (x y z from it, Å)": "Ti 1.44 -1.47 0.81; Ta -1.63 1.67 0.17; Ta 0.73 1.38 -1.99; Ti -1.32 -0.75 -2.03; N 0.80 -0.74 -2.35; Ta -1.32 -0.74 2.17; Ti 0.73 1.34 2.19; N 0.86 -0.85 2.58; N -1.46 1.48 -2.10; Ta 2.74 1.30 0.13; Ta -1.28 -2.77 0.11; N -1.43 1.40 2.40; N 3.19 -0.82 0.19; N 0.84 -3.22 0.21; Ta 0.78 -2.78 -1.93; Ti 2.81 -0.78 -1.92"}, "path": {"about": "Energies here are r²SCAN's with the quicker settings, over form A, which is the lowest with the final ones. These hops can be repeated without end, and each round advances the guest by 3.05 Å along [1 -1 0] on average.", "forms": {"A": {"energy, eV": 0.0, "form": "The guest is on a site of N, 0.16 Å from its centre. Empty site: N (4.2 Å from the guest)."}, "B": {"energy, eV": 2.12, "form": "The guest is on a site of N, 0.26 Å from its centre. Empty or shared sites: N (4.1 Å from the guest), N (5.1 Å from the guest). An atom of N (4.4 Å from the guest) lies off the sites, 1.85 Å from an atom of Ti."}, "C": {"energy, eV": 0.34, "form": "The guest is on a site of N, 0.09 Å from its centre. Empty site: N (5.3 Å from the guest)."}, "D": {"energy, eV": 2.2, "form": "The guest is on a site of N, 0.1 Å from its centre. Empty or shared sites: N (3.0 Å from the guest), N (5.2 Å from the guest). An atom of N (4.0 Å from the guest) lies off the sites, 1.88 Å from an atom of Ti."}, "E": {"energy, eV": 0.53, "form": "The guest is on a site of N, 0.13 Å from its centre. Empty site: N (3.0 Å from the guest)."}, "F": {"energy, eV": 2.41, "form": "The guest is on a site of N, 0.25 Å from its centre. Empty or shared sites: N (2.8 Å from the guest), N (2.9 Å from the guest). An atom of N (2.9 Å from the guest) lies off the sites, 1.86 Å from an atom of Ti."}, "G": {"energy, eV": 0.63, "form": "The guest is on a site of N, 0.06 Å from its centre. Empty site: N (3.1 Å from the guest)."}}, "hops": [{"from": "A", "to": "B", "in which": "an atom of N moves 1.7 Å", "top, eV": 2.24}, {"from": "B", "to": "C", "in which": "an atom of N moves 1.5 Å", "top, eV": 2.23}, {"from": "C", "to": "D", "in which": "an atom of N moves 1.6 Å", "top, eV": 2.48}, {"from": "D", "to": "E", "in which": "an atom of N moves 1.52 Å", "top, eV": 2.29}, {"from": "E", "to": "F", "in which": "an atom of N moves 1.66 Å", "top, eV": 2.63}, {"from": "F", "to": "G", "in which": "an atom of N moves 1.64 Å", "top, eV": 2.55}, {"from": "G", "to": "F", "in which": "an atom of N moves 1.64 Å", "top, eV": 2.55}, {"from": "F", "to": "E", "in which": "an atom of N moves 1.66 Å", "top, eV": 2.63}, {"from": "E", "to": "E", "in which": "the guest moves 2.89 Å", "top, eV": 2.62}, {"from": "E", "to": "D", "in which": "an atom of N moves 1.52 Å", "top, eV": 2.29}, {"from": "D", "to": "C", "in which": "an atom of N moves 1.6 Å", "top, eV": 2.48}, {"from": "C", "to": "B", "in which": "an atom of N moves 1.5 Å", "top, eV": 2.23}, {"from": "B", "to": "A", "in which": "an atom of N moves 1.7 Å", "top, eV": 2.24}]}, "run_times": ["r²SCAN relaxation of the perfect supercell, in our DFT code (128 atoms): 82 s on 16 vCPUs (AMD EPYC).", "r²SCAN single points at the full cutoff, on the fine mesh with a search for lower electronic states, and on the coarse mesh, in our DFT code, 2 runs (127 to 128 atoms): 733 to 827 s each on 32 vCPUs (AMD EPYC).", "single points in PBEsol, RPBE, optB86b-vdW, in our DFT code, 2 runs (127 to 128 atoms): 118 to 195 s each on 8 vCPUs (AMD EPYC).", "relaxations of a reference crystal or molecule in each functional, in our DFT code, 10 runs (1 to 8 atoms): 5 to 110 s each on 8 vCPUs (AMD EPYC).", "a search for forms and paths with the learned potential PET-OMat-S 1.0, which only proposes structures (127 atoms): 1,938 s on 8 vCPUs (Intel Xeon).", "a stretch of the search for the lowest path, which is many r²SCAN relaxations and elastic bands, in our DFT code (127 atoms): 1,124 s on one H100.", "r²SCAN single points at the full cutoff, on the fine mesh with a search for lower electronic states, and on the coarse mesh, in our DFT code, 8 runs (127 to 128 atoms): 42 to 46 s each on one H100.", "single points in PBEsol, RPBE, optB86b-vdW, in our DFT code, 2 runs (127 to 128 atoms): 19 to 43 s each on one H100.", "a search for single sites' forms with the learned potential PET-OMat-S 1.0, which only proposes structures, 2 runs (127 to 128 atoms): 80 to 426 s each on 4 vCPUs (AMD EPYC).", "r²SCAN relaxations of one site, in our DFT code, 2 runs (127 to 128 atoms): 183 to 265 s each on 8 vCPUs (AMD EPYC, AMD EPYC 9755)."]}